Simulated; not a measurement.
{"property": "core-level binding energies and their shifts (XPS)", "surface": "Si(100)-(2×1), with one NH₂ and one H on each dimer, and every NH₂ on the same side of the row", "species": "N2O (nitrous oxide), after a reaction on the surface. It is split into N2 (with no bond to the surface) and O (bonded to the surface's Si). Within the adsorbate 1 N–O bond opened. Within the slab 1 Si–Si bond opened.", "structure_from": "r²SCAN+rVV10 in our DFT code relaxed it, after a search with a learned potential. That search was for the whole adsorbate and met this product on the way, so other products may lie lower, and the barrier to it wasn't calculated. In that functional it lies at -4.91 eV from the clean slab and the free adsorbate.", "series": ["Core levels of the products of the adsorption of oxidants on Si(100)-(2×1), with one NH₂ and one H on each dimer, and every NH₂ on the same side of the row, changing the oxidant", "Core levels of the products of the adsorption of N2O on Si(100), changing how the surface is ended"], "slab": "The slab was cut from the bulk crystal, with 7 atomic layers and an H-capped back. The lowest 2 layers and their H are held. The top's arrangement is the lowest in DFT of several that annealing with the learned potential PET-MAD-S proposed. Here its cell has 56 Si, 28 H, 6 N and O in all, on 1.18 nm², which makes 0.85 of the added species per nm².", "definition": "A binding energy is the energy that takes one electron out of that atom's core shell, with the other electrons relaxed and the nuclei held, as in the main line of an X-ray photoelectron spectrum (XPS). It counts from the clean face's vacuum level, with the substrate's own lines held where they are on the clean face, as spectra are aligned in practice. A measured spectrum counts from the sample's Fermi level, and so lies several eV lower, so it's the distances between the lines here, the substrate's included, that compare with one. A shift is this line less the other, so that a positive one is a higher binding energy. Its initial-state part is the change in the depth of the shell's Kohn–Sham level without a hole, and its final-state part is the rest, which is negative where the hole is better screened. Satellites, multiplets and vibrations are left out.", "method": "Plane-wave PAW DFT in VASP 6.6.1, in r²SCAN, HSE06 and PBEsol, all on that one structure, with a cutoff of 450 eV, real-space projectors, Gaussian smearing of 0.05 eV, a shifted 2×2 mesh, and the Coulomb kernel cut off across the vacuum. The PAW files are Si_GW, H, N_GW and O. Each energy is the difference of two self-consistent total energies, with and without the hole (ΔSCF). The hole is spherical and has no spin, and the rest of the core is frozen. The runs have no spin. The electron leaves the slab. Our own classical correction turns the thin slab, with a hole in every cell, into a thick solid with one hole. It treats the hole as a charge in a layered dielectric (after Komsa and Pasquarello, Phys. Rev. Lett. 110, 095505, 2013), whose permittivity is the slab's own answer to a field in r²SCAN. With a hole the bands' fillings are held, with few or no empty bands, so VASP's warnings of too few bands and of their order are expected. The energy is minimised until a step gains under 3 meV, or for at most 16 steps (twice, if those still gain over 30), in PBEsol from the ground state's orbitals, and then in each other functional from the last one's. That aims at the state which grows out of the ground state, though where the hole pulls an empty level down, electrons can drift into it. HSE06 took one point of that mesh, plus r²SCAN's change from there to the whole mesh. Charges are Bader's, from critic2, and count the hole's own. They're only a rough guide to a shift, since a hole makes its atom's basin swell, and the border between two atoms of one element moves easily. So a species' gain of Bader electrons overstates what the hole draws from the slab, most of all where its atom is bonded to the surface. A bond here is a distance within about 0.4 Å of the sum of two covalent radii.", "scale": "The calculation gives only differences, so each functional is made to match one measured line of each element, which no shift depends on: O 1s at 539.9 eV in H2O gas (as given by Ozaki et al., 2016); N 1s at 405.52 eV in NH3 gas (as given by Jana and Herbert, 2023); Si 2p3/2 at 107.1 eV in SiH4 gas (our estimate from the 107.3 eV that Ozaki et al., 2016 give for Si 2p, which we take for the doublet's centre).", "known_errors": "Our lab check was on bare and ended faces of Si, Ge, diamond and SiC, small organic molecules on Si and Ge, and bare III–V faces. r²SCAN missed 31 measured shifts between two lines of one element in one sample by 0.12 eV on average, or 25% of their mean size (HSE06 by 0.12 eV and PBEsol by 0.14 eV), and by 0.6 at most, and had the right sign in 24 of the 25 of 0.2 eV or more. It missed 6 distances between lines of unlike elements by 0.17 eV on average, or 0.06% (HSE06 by 0.16 eV and PBEsol by 0.24 eV), and by 0.3 at most. In a change of those from one species or surface to another it missed by 0.23 eV, or 25% of the changes' mean size. That met our own marks. On the molecules by which we chose the PAW files, r²SCAN's shifts differed on average from those of all-electron PySCF, whose whole core relaxes, by 0.03 eV for O (2%; 8 molecules; 0.05 eV in the final-state part alone), 0.04 eV for N (1%; 8 molecules; 0.02 eV in the final-state part alone) and 0.18 eV for Si (7%; 6 molecules; 0.11 eV in the final-state part alone). In tests on a few insulators and semiconductors, a line moved by 0.03 eV on average and 0.16 at most with the holes twice as far apart, at the same coverage (21 holes, in PBEsol); by 0.03 eV on average and 0.10 at most with a thicker slab (9 holes, in PBEsol); by 0.01 eV on average and 0.08 at most with a finer k-mesh (15 holes, in PBEsol); by 0.03 eV on average and 0.13 at most with a cutoff of 600 eV and exact projectors (9 holes, in r²SCAN). No shift of a surface species from a free molecule was checked against measurements, and such a one also has the error of the face's vacuum level. The lines are for this coverage, and include the field of the species in the other cells. In three PBEsol tests outside metals, a quarter of the coverage moved a line by 0.14 to 0.37 eV, or 14 to 27% of the species' change to the vacuum level. A line also depends on its structure: bonds 0.02 Å shorter moved one molecule's Hf 4f by 0.22 eV.", "substrate": {"about": "Its own lines are of a hole on one atom near the clean slab's middle, which is only 6 Å under its outermost atoms, moved by their initial-state shifts to the mean of that element's atoms there.", "binding_energy_eV": {"Si 2p3/2": {"r²SCAN": 103.25, "HSE06": 103.36, "PBEsol": 103.39}}, "standard_deviation_of_those_atoms'_levels_in_r²SCAN_eV": {"Si": 0.16}, "electronic_permittivity_in_the_slab's_middle_in_r²SCAN": 11.1, "change_of_the_vacuum_level_from_the_clean_face's_in_r²SCAN_eV": -0.04}, "lines": [{"line": "O 1s", "atom": "O1", "which_is": "O, bonded to 2 Si of the surface", "atoms_like_it_with_itself": 1, "bond_lengths_ang": {"surface Si": [1.66, 1.66]}, "height_over_the_clean_face's_outermost_heavy_atom_ang": -1.0, "binding_energy_eV": {"r²SCAN": 535.39, "HSE06": 535.34, "PBEsol": 535.42}, "shifts": [{"from": "free N2O's O bonded to N", "eV": {"r²SCAN": -6.41, "HSE06": -6.35, "PBEsol": -6.4}, "initial-state_part_in_r²SCAN_eV": -3.02, "final-state_part_in_r²SCAN_eV": -3.39}], "in_r²SCAN": {"bader_charge_without_and_with_the_hole_e": [-1.63, -0.96], "species'_gain_of_bader_electrons_with_the_hole": 0.32, "correction_for_the_hole's_images_already_included_eV": 2.45}}, {"line": "N 1s", "atom": "N2", "which_is": "N in N2 (which has no bond to the surface), bonded to N", "atoms_like_it_with_itself": 2, "bond_lengths_ang": {"N": [1.09]}, "height_over_the_clean_face's_outermost_heavy_atom_ang": 1.6, "doubt": "Its energy was slow to settle, probably as electrons drifted into a level that the hole pulls down. So every functional's value may include some or all of that transfer, and a measured line may be split, or lie higher. The hole draws much of an electron from the slab, although its species has no bond to the surface. That state may be weak in a spectrum, whose main line would then lie higher.", "binding_energy_eV": {"r²SCAN": 405.49, "HSE06": 406.05, "PBEsol": 405.37}, "shifts": [{"from": "free N2O's N bonded to N", "eV": {"r²SCAN": -3.03, "HSE06": -2.68, "PBEsol": -3.1}, "initial-state_part_in_r²SCAN_eV": 0.17, "final-state_part_in_r²SCAN_eV": -3.2}], "in_r²SCAN": {"bader_charge_without_and_with_the_hole_e": [null, -0.65], "species'_gain_of_bader_electrons_with_the_hole": 0.69, "correction_for_the_hole's_images_already_included_eV": 2.57}}, {"line": "Si 2p3/2", "atom": "Si3", "which_is": "surface Si bonded to N and 2 Si, and to O of the species", "atoms_like_it_with_itself": 1, "bond_lengths_ang": {"N": [1.71], "Si": [2.35, 2.35], "species O": [1.66]}, "height_over_the_clean_face's_outermost_heavy_atom_ang": -1.6, "binding_energy_eV": {"r²SCAN": 104.69, "HSE06": 104.76, "PBEsol": 104.66}, "shifts": [{"from": "the substrate's own line", "eV": {"r²SCAN": 1.45, "HSE06": 1.4, "PBEsol": 1.27}, "initial-state_part_in_r²SCAN_eV": 0.72, "final-state_part_in_r²SCAN_eV": 0.73}], "in_r²SCAN": {"bader_charge_without_and_with_the_hole_e": [1.68, 0.82], "correction_for_the_hole's_images_already_included_eV": 2.4}}, {"line": "Si 2p3/2", "atom": "Si4", "which_is": "surface Si bonded to H and 2 Si, and to O of the species", "atoms_like_it_with_itself": 1, "bond_lengths_ang": {"H": [1.5], "Si": [2.35, 2.35], "species O": [1.66]}, "height_over_the_clean_face's_outermost_heavy_atom_ang": -1.6, "binding_energy_eV": {"r²SCAN": 104.54, "HSE06": 104.61, "PBEsol": 104.52}, "shifts": [{"from": "the substrate's own line", "eV": {"r²SCAN": 1.29, "HSE06": 1.26, "PBEsol": 1.13}, "initial-state_part_in_r²SCAN_eV": 0.64, "final-state_part_in_r²SCAN_eV": 0.65}], "in_r²SCAN": {"bader_charge_without_and_with_the_hole_e": [1.49, 0.49], "correction_for_the_hole's_images_already_included_eV": 2.39}}], "agreement_of_the_functionals": {"shifts_whose_sign_they_agree_on": 4, "shifts_whose_sign_they_disagree_on": 0, "their_mean_span": "0.20 eV, or 7% of the shifts' mean size"}, "clean_face's_top_atoms'_binding_energies_in_r²SCAN_eV": ["N bonded to 2 H and Si, 0.0 Å deep: 402.50", "Si bonded to N and 3 Si, 1.7 Å deep: 103.94", "Si bonded to H and 3 Si, 1.7 Å deep: 103.53", "Si bonded to 4 Si, 2.9 Å deep: 103.11"], "structure": {"about": "In Å, with z along the outward normal. The atoms with lines are numbered, and the rest of the species and the slab's nearest atoms follow.", "cell_ang": [[10.872, 0.0, 0.0], [0.0, 10.872, 0.0], [0.0, 0.0, 23.0]], "atoms": ["O1 0.00 0.00 0.00", "N2 1.29 1.15 2.66", "Si3 -1.10 1.10 -0.58", "Si4 1.10 -1.09 -0.58", "N 1.37 0.14 3.06", "H 1.73 -1.73 0.61", "N -1.92 1.85 0.74", "Si 0.10 2.67 -1.86", "Si -0.04 -2.70 -1.88", "Si 2.70 0.05 -1.87", "Si -2.66 -0.08 -1.87", "H -2.90 1.68 0.90", "H -1.63 2.74 1.10", "H 1.39 3.43 1.70", "H 3.97 1.49 0.75", "N 1.65 4.12 1.01"]}, "run_times": ["the ground state of a slab in VASP, in PBEsol and then r²SCAN, with its answer to a field (91 atoms): 552 s on 16 vCPUs (AMD EPYC).", "the ground state of a slab in VASP, in PBEsol and then r²SCAN and then HSE06 (91 atoms): 781 s on 16 vCPUs (AMD EPYC).", "a core hole of a slab in VASP, in PBEsol and then r²SCAN, 4 runs (91 atoms): 241 to 433 s each on 16 vCPUs (AMD EPYC, Intel Xeon).", "a core hole of a slab in VASP, in PBEsol and then r²SCAN and then HSE06, 4 runs (91 atoms): 296 to 578 s each on 16 vCPUs (AMD EPYC, Intel Xeon)."]}